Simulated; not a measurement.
{"formula": "Cs3Rb2US6", "space_group": "C2/m", "property": "Bader charges", "method": {"name": "r²SCAN+rVV10, with Bader's analysis of the density", "program": "our DFT code", "known_error": "In our tests on over 100 crystals, our DFT code's and VASP's mean charges of an element differed by 0.01 e in the median, and by about 0.3 e at most, in perchlorates, where our DFT code's match a calculation with all the electrons."}, "notes": ["A Bader charge is not an oxidation state: in a salt it's usually smaller, and in an alloy it also counts how the atoms share the space.", "Our own script averages the atoms' charges, and gives any maximum of the density on a bond between two like atoms of a non-metal or metalloid to those atoms.", "Electrons between the atoms, as in an electride, count as an atom's unless the density has a maximum there.", "The values leave out spin–orbit coupling.", "The remaining notes are on the crystal's structure and ground state.", "r²SCAN+rVV10 can give a metal moments that are too large, or that the real one lacks, and can choose the wrong order."], "structure": {"cell": {"a": 8.011, "b": 13.611, "c": 7.996, "beta": 108.73}, "sites": [["Cs", "2a", 0, 0, 0], ["Cs", "4g", 0, 0.3146, 0], ["Rb", "4h", 0, 0.1631, 0.5], ["U", "2d", 0, 0.5, 0.5], ["S", "4i", 0.3098, 0, 0.7041], ["S", "8j", 0.1964, 0.3665, 0.6918]], "relaxed_in": "r²SCAN+rVV10", "starting_structure": "a calculated one from the Alexandria database"}, "values": {"mean_charges_e": {"Cs": 0.8, "Rb": 0.81, "U": 2.21, "S": -1.04}, "mean_basin_volumes_Å3": {"Cs": 39.8, "Rb": 28.5, "U": 17.4, "S": 36.0}}, "ground_state": {"method": "r²SCAN+rVV10", "program": "our DFT code", "energy_above_hull_meV_per_atom": 68, "magnetic_order": "ferromagnetic"}, "notes_on_the_results": {"notes": ["The remaining notes are on the crystal's structure and ground state.", "The ground state's Fermi level lies about 0.1 eV below a gap of about 1.2 eV, with 1 hole between them for every 12 atoms."]}, "run_times": {"this_property": ["Our DFT code, r²SCAN+rVV10 single point with Bader charges (12 atoms, 240 k-points, spin-polarised): 2.6 min on 16 vCPUs (Intel Xeon)."]}}